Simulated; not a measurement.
{"formula": "SrGa2O4", "space_group": "P2_1", "property": "second-order optical susceptibility", "method": {"name": "r²SCAN perturbation theory to third order, for the electrons at low frequency with the ions held", "program": "The DFT code, with our own scripts for the figures over directions", "known_error": "In our tests on 17 crystals with gaps over 1.5 eV in r²SCAN, a main entry was typically 15% from the one measured with infrared light and at worst 3 times it, in NaNO₂, and small entries were far rougher."}, "notes": ["The response has local fields but no excitons, and keeps r²SCAN's own gap, which is about 3.7 eV on its k-mesh, though a mesh can miss the band edges.", "d is half of χ⁽²⁾, in Voigt's notation with x along a, y along b and z normal to both. Symmetry, and Kleinman's at low frequency, gives the entries that aren't listed, and all change sign in the inverted crystal.", "A powder's d is Kurtz and Perry's root mean square over orientations, which ignores phase matching. The largest d is a size, without its sign.", "Miller's ratio is the powder's d over the cube of the mean linear susceptibility.", "The remaining notes are on the crystal's structure and ground state.", "The gap in r²SCAN is typically 20 to 30% too narrow, by our tests."], "caution": "The crystal's structure or ground state is in some doubt; see the notes after the results.", "structure": {"cell": {"a": 5.316, "b": 8.984, "c": 8.496, "beta": 93.77}, "sites": [["Sr", "2a", 0.1964, 0, 0.0361], ["Sr", "2a", 0.2459, 0.008, 0.49], ["Ga", "2a", 0.1927, 0.6756, 0.3242], ["Ga", "2a", 0.2239, 0.6726, 0.7159], ["Ga", "2a", 0.2694, 0.3449, 0.2024], ["Ga", "2a", 0.2942, 0.333, 0.8094], ["O", "2a", 0.0627, 0.7931, 0.852], ["O", "2a", 0.0894, 0.4841, 0.7298], ["O", "2a", 0.0961, 0.7361, 0.5201], ["O", "2a", 0.1165, 0.1568, 0.7898], ["O", "2a", 0.3419, 0.4925, 0.3469], ["O", "2a", 0.3694, 0.4075, 0.0103], ["O", "2a", 0.3944, 0.8293, 0.2699], ["O", "2a", 0.4293, 0.1685, 0.2643]], "relaxed_in": "r²SCAN", "starting_structure": "a guess, made by putting other elements into another crystal's structure, and relaxing or resizing it with learned potentials"}, "values": {"powder_d_pm_per_V": 0.46, "largest_d_with_pump_and_harmonic_polarised_alike_pm_per_V": 0.74, "light_polarised_for_that_d": "at θ = 36° from z and φ = 117° from x", "d_pm_per_V": {"d23": 0.64, "d22": -0.45, "d14": -0.21, "d16": 0.09}, "refractive_indices_for_light_polarised": {"at θ = 9° from z and φ = 180° from x": 1.764, "along b": 1.784, "at θ = 81° from z and φ = 0° from x": 1.791}, "miller_ratio_pm_per_V": 0.045}, "ground_state": {"method": "r²SCAN", "program": "dft", "energy_above_hull_meV_per_atom": 7, "magnetic_order": "none"}, "notes_on_the_results": {"notes": ["The remaining notes are on the crystal's structure and ground state.", "The crystal lies 7 meV per atom above another structure of this formula, one from the Materials Project in space group P2_1/c."]}, "run_times": {"this_property": ["r²SCAN DFPT Raman tensors and χ⁽²⁾ with their ground state (28 atoms, 12 k-points, 45-point k-mesh for the density and further k-points of its own for the field's response): 8.1 min on 16 vCPUs (Intel Xeon)."]}}